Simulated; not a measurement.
{"title": "GaCH₃(g) → GaCH₃*, on InP(111)A-2×2", "sort": "adsorption of a growth species", "process": "epitaxy on InP from the vapour, or its doping, pretreatment or contamination", "equation": "GaCH₃(g) → GaCH₃*", "surface": "InP(111)A-2×2: one In vacancy in each 2×2 unit. It is clean. In the equation, * marks a group on the surface.", "molecules": ["monomethylgallium"], "series": [{"series": "adsorption of a growth species, as the face changes (reaction: GaCH₃(g) → GaCH₃*; crystal: InP; cover: none)", "what_changes": "the face", "here": "(111)A-2×2"}, {"series": "adsorption of a growth species, as the crystal changes (reaction: GaCH₃(g) → GaCH₃*; face: (111)A-2×2; cover: none)", "what_changes": "the crystal", "here": "InP"}, {"series": "adsorption of a growth species, as the reaction changes (crystal: InP; face: (111)A-2×2; cover: none)", "what_changes": "the reaction", "here": "GaCH₃(g) → GaCH₃*"}], "method": {"slab": "The slab has 8 atomic layers, and was built at the bulk's r²SCAN+rVV10 lattice constants. Its lowest two layers are held, as is the underside's ending of H on three dangling bonds in four. The top's reconstruction and cover were chosen, and weren't tested against others. For this record DFT relaxed all but the 33 held atoms of the slab's 102 (In₄₅P₄₈H₉), in a periodic cell of 14.42 by 14.42 Å at 60° (1.80 nm²) that is 27.5 Å high.", "dft": "Plane-wave PAW DFT in our DFT code, with a cutoff of 510 eV (around which the plane waves fade out), a 2×2 mesh of k-points shifted from Γ by 0.5 and 0.5 of a step, Gaussian smearing of 0.02 eV and a dipole correction. Each gas is one molecule in a box, at the same cutoff. Structures were converged on r²SCAN+rVV10's own forces, to 0.03 eV/Å unless a doubt says otherwise, by our optimiser, in which a learned potential only chooses the next point. Each energy is then a single point with a search for lower electronic states, magnetic ones included. The values in HSE06-D3(BJ), rev-vdW-DF2, RPBE and ωB97M-V are such single points on r²SCAN+rVV10's structures, and not those methods' own minima or saddles. RPBE has no dispersion term, so can put a state that dispersion binds, as it does a large adsorbed molecule, far too high.", "search": "Where a state's sites or forms were searched, that was done with the potential PET-MAD (PET-MAD-S 1.6, learned from r²SCAN without spin), with D3(BJ) added. DFT relaxed the lowest few, and its lowest is given, passing over any that were seen to have split or swapped atoms. A lower form may exist."}, "known_errors": ["This sort of step hasn't been checked against measurements. Where 17 of our saddles' energies from the gas were set against experiments, mostly for small molecules on silicon and metals, r²SCAN+rVV10 was off by 0.38 eV on average (70% of their mean size), and too low in 16. On the same structures the error was 0.30 eV (55%) in rev-vdW-DF2, 0.28 eV (51%) in RPBE.", "On our structures, mostly of non-metals, VASP's single points repeated 133 of r²SCAN+rVV10's barriers to 0.008 eV on average (1% of their mean size), and 159 reaction energies to 0.012 eV (1%). A finer k-mesh moved such values by under 0.01 eV on average (under 1%), and by 0.17 eV at most.", "Energies are electronic ones, extrapolated to no smearing, with no zero-point, thermal or entropy terms and no spin–orbit coupling. They hold for this slab and coverage, and the slab's size wasn't varied for this case."], "values": [{"quantity": "adsorption energy", "definition": "The energy with the molecule in the lowest place that was found, less that of the surface and the molecule apart, so it's negative where it binds. No path from the gas was calculated.", "eV": {"r²SCAN+rVV10": -2.3, "HSE06-D3(BJ)": -2.32, "rev-vdW-DF2": -1.96, "RPBE": -1.48}, "agreement": "The slab's 3 methods with dispersion agree on the sign, and span 0.36 eV, or 16% of r²SCAN+rVV10's value. RPBE, without dispersion, has the same sign as r²SCAN+rVV10."}], "states": {"about": "All of these are r²SCAN+rVV10's, unless a key names another method. An atom's number is its place in the cell, and a bonded neighbour is any atom within about 1.3 times the sum of the covalent radii, which at a saddle can be a mere contact. A slab's gap and edges are those of the whole thin slab at its k-points, surface states and underside included, so they aren't the material's own. Those points omit Γ, so they can overstate even the slab's gap, and serve only to compare states. Where a molecule has no bound empty level, its LUMO is a state of its box. The dipole is the whole cell's, and is positive where its positive end is on top.", "each": [{"state": "the surface", "formula": "In₄₅P₄₈H₉", "forms_relaxed_by_dft": 1, "gap_eV": {"r²SCAN+rVV10": 1.5, "HSE06-D3(BJ)": 1.88}, "band_edges_from_the_vacuum_eV": {"r²SCAN+rVV10": {"highest_filled": -4.51, "lowest_empty": -3.01}, "HSE06-D3(BJ)": {"highest_filled": -4.69, "lowest_empty": -2.81}}, "dipole_e_Å": 0.15}, {"state": "GaCH₃ in the gas", "formula": "GaCH₃", "bonded_neighbours_Å": {"Ga1": "C2 2.02", "C2": "H5 1.10, H3 1.10, H4 1.10, Ga1 2.02"}, "bader_charges_e": {"Ga1": 0.51, "C2": -0.47}, "homo_lumo_gap_eV": {"r²SCAN+rVV10": 3.1, "HSE06-D3(BJ)": 3.63}}, {"state": "GaCH₃ on the surface", "formula": "GaIn₄₅P₄₈CH₁₂", "forms_relaxed_by_dft": 1, "bonded_neighbours_Å": {"Ga103": "C104 1.97, P17 2.36, P18 2.43, P20 2.45", "C104": "H106 1.09, H107 1.09, H105 1.09, Ga103 1.97"}, "bader_charges_e": {"Ga103": 1.06, "C104": -0.38}, "gap_eV": {"r²SCAN+rVV10": 0.97, "HSE06-D3(BJ)": 1.27}, "band_edges_from_the_vacuum_eV": {"r²SCAN+rVV10": {"highest_filled": -4.16, "lowest_empty": -3.18}, "HSE06-D3(BJ)": {"highest_filled": -4.24, "lowest_empty": -2.97}}, "dipole_e_Å": 0.0, "positions_Å": "P17 10.91 6.40 17.66; P18 7.40 8.30 17.58; P20 10.77 10.23 17.62; Ga103 9.66 8.22 18.47; C104 9.54 8.36 20.43; H105 8.98 7.51 20.83; H106 10.55 8.35 20.86; H107 9.04 9.28 20.72"}]}, "run_times": ["relaxations with the learned potential PET-MAD and D3(BJ) (107 atoms): 246 s on 8 vCPUs (AMD EPYC).", "r²SCAN+rVV10 relaxation in our DFT code, with the learned potential PET-MAD choosing the steps, 2 runs (102 to 107 atoms): 282 to 696 s each on 16 vCPUs (AMD EPYC, Intel Xeon).", "r²SCAN+rVV10 single point in our DFT code, with a search for lower electronic states, 2 runs (102 to 107 atoms): 218 to 533 s each on 16 vCPUs (AMD EPYC, Intel Xeon).", "rev-vdW-DF2 single point in our DFT code, with a search for lower electronic states, 2 runs (102 to 107 atoms): 242 to 629 s each on 16 vCPUs (Intel Xeon).", "RPBE single point in our DFT code, with a search for lower electronic states, 2 runs (102 to 107 atoms): 186 to 233 s each on 16 vCPUs (AMD EPYC, Intel Xeon).", "HSE06-D3(BJ) single point in our DFT code, with a search for lower electronic states (102 atoms): 1,907 s on 16 vCPUs (Intel Xeon).", "a run of our DFT code that needed more memory (102 atoms): 1,858 s on 16 vCPUs (Intel Xeon).", "ωB97M-V single point in our DFT code, with a search for lower electronic states (102 atoms): 92 s on one H100.", "r²SCAN+rVV10 relaxation of a molecule in our DFT code, with the learned potential PET-MAD choosing the steps (5 atoms): 16 s on 8 vCPUs (AMD EPYC).", "r²SCAN+rVV10 single point of a molecule in our DFT code, with a search for lower electronic states (5 atoms): 24 s on 8 vCPUs (AMD EPYC).", "rev-vdW-DF2 single point of a molecule in our DFT code, with a search for lower electronic states (5 atoms): 12 s on 8 vCPUs (AMD EPYC).", "RPBE single point of a molecule in our DFT code, with a search for lower electronic states (5 atoms): 10 s on 8 vCPUs (AMD EPYC).", "HSE06-D3(BJ) single point of a molecule in our DFT code, with a search for lower electronic states (5 atoms): 21 s on 8 vCPUs (AMD EPYC).", "ωB97M-V single point of a molecule in our DFT code, with a search for lower electronic states (5 atoms): 65 s on 8 vCPUs (AMD EPYC).", "HSE06-D3(BJ) single point in our DFT code, with a search for lower electronic states (107 atoms): 41 s on one H100."]}